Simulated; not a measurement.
{"formula": "BaIF", "space_group": "P4/nmm", "property": "Bader charges", "method": {"name": "r²SCAN+rVV10, with Bader's analysis of the density", "program": "our DFT code", "known_error": "In our tests on over 100 crystals, our DFT code's and VASP's mean charges of an element differed by 0.01 e in the median, and by about 0.3 e at most, in perchlorates, where our DFT code's match a calculation with all the electrons."}, "notes": ["A Bader charge is not an oxidation state: in a salt it's usually smaller, and in an alloy it also counts how the atoms share the space.", "Our own script averages the atoms' charges, and gives any maximum of the density on a bond between two like atoms of a non-metal or metalloid to those atoms.", "The values leave out spin–orbit coupling.", "The remaining notes are on the crystal's structure and ground state.", "The gap of a halide in r²SCAN+rVV10 is typically 25 to 35% too narrow, by our tests.", "With spin–orbit coupling a gap in r²SCAN+rVV10 is usually too narrow, so it needn't be nearer the real one than the gap without."], "structure": {"origin_choice": 2, "cell": {"a": 4.656, "c": 7.885}, "sites": [["Ba", "2c", 0.25, 0.25, 0.1692], ["I", "2c", 0.25, 0.25, 0.6528], ["F", "2a", 0.75, 0.25, 0]], "relaxed_in": "r²SCAN+rVV10", "starting_structure": "a measured one from the Crystallography Open Database"}, "values": {"mean_charges_e": {"Ba": 1.61, "I": -0.75, "F": -0.87}, "mean_basin_volumes_Å3": {"Ba": 25.2, "I": 45.6, "F": 14.6}}, "ground_state": {"method": "r²SCAN+rVV10", "program": "our DFT code", "energy_above_hull_meV_per_atom": 0, "magnetic_order": "none"}, "run_times": {"this_property": ["Our DFT code, r²SCAN+rVV10 single point with Bader charges (6 atoms, 216 k-points): 10 s on 4 vCPUs (AMD EPYC)."]}}